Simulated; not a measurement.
{"formula": "SrHf2F11", "space_group": "Ibam", "property": "band gap", "method": {"name": "HSE06, without phonons or spin–orbit coupling", "program": "dft", "known_error": "In our tests HSE06 and r²SCAN disagreed on which magnets are half-metals, as on Co₂MnSi and Co₂FeSi, and we have no test of one spin's gap against measurement."}, "notes": ["HSE06 exaggerates a metal's splitting of the spins, and can make a half-metal of one that really has no such gap, or no moments.", "The calculation keeps the crystal's symmetry, so it could miss a gap that needs orbitals or charges to order, or atoms to pair.", "The remaining notes are on the crystal's structure and ground state.", "r²SCAN can give a metal moments that are too large, or that the real one lacks, and can choose the wrong order."], "caution": "The crystal's structure or ground state is in some doubt; see the notes after the results.", "structure": {"cell": {"a": 7.792, "b": 10.262, "c": 11.291}, "sites": [["Sr", "4a", 0, 0, 0.25], ["Hf", "8j", 0.1317, 0.3214, 0], ["F", "4d", 0.5, 0, 0], ["F", "8j", 0.1312, 0.718, 0], ["F", "16k", 0.1021, 0.1887, 0.1304], ["F", "16k", 0.2421, 0.0805, 0.374]], "relaxed_in": "r²SCAN", "starting_structure": "a calculated one from the Alexandria database"}, "values": {"band_gap_eV": 0.0, "gap_of_one_spin_eV": 9.27, "sizes_of_the_largest_moments_within_atomic_spheres_μB": {"F": 0.17}}, "ground_state": {"method": "r²SCAN", "program": "dft", "energy_above_hull_meV_per_atom": 94, "band_gap_eV": 0.0, "band_gap_with_spin_orbit_eV": 0.0, "magnetic_order": "ferromagnetic", "kind_of_order_is_decided_in_this_method": false}, "notes_on_the_results": {"notes": ["It is a half-metal in HSE06: the majority spin has a gap of 9.27 eV, with the Fermi level about 0.5 eV above the gap's lower edge.", "In r²SCAN it is a half-metal too.", "The remaining notes are on the crystal's structure and ground state.", "The magnetic order is undecided, since a rougher run with opposed spins, which are slight within the atomic spheres, ended near or below parallel spins and wasn't followed up.", "The ground state's Fermi level lies about 0.1 eV below a gap of about 7.5 eV, with 2 holes between them for every 28 atoms. The crystal's carriers and moments are those of holes in its anions' p bands. A functional without exact exchange spreads such holes too far, and so can a hybrid on the same symmetric structure. A real crystal would probably trap them, on single anions or in bonds between two, and not be a magnetic metal."]}, "run_times": {"this_property": ["HSE06 single point with band energies (28 atoms, 45 k-points, bands at 15 k-points, spin-polarised): 1.9 min on 32 vCPUs (AMD EPYC)."]}}